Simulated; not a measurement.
{"formula": "ZrSnTe", "space_group": "P4/nmm", "property": "core-level shift in X-ray photoemission", "of": {"line": "Zr 3d", "reference": "zirconium, in space group 194"}, "method": {"name": "r²SCAN without spin–orbit coupling, with a core electron lifted to the Fermi level on one atom in a supercell of 48 atoms, and the valence electrons relaxed (ΔSCF). Our own script subtracts the reference crystal's result", "program": "VASP 6.6.1", "known_error": "In our tests on 43 lines of metals it missed the measured shifts by 0.3 eV on average, and Pd's and Pt's in intermetallics were about 0.6 too high."}, "notes": ["A positive shift is a higher binding energy than the reference's. The initial-state part is from the level's depth in the ground state, and the screening part is positive where the hole is screened less well than in the reference. Satellites, vibrations and surfaces are left out.", "The level's depth is from the crystal's own cell, and the screening part from two runs of the supercell with the same settings, with the hole and without. There the hole's atom is a species of its own, and the others may have softer PAW files.", "The reference was calculated at its measured structure."], "values": {"binding_energy_from_the_fermi_level_eV": 180.11, "binding_energy_shift_eV": 1.31, "initial_state_part_eV": 1.41, "screening_part_eV": -0.1, "counted_from": "the Fermi level", "reference_counted_from": "the Fermi level"}, "structure": {"origin_choice": 2, "cell": {"a": 4.095, "c": 8.785}, "sites": [["Zr", "2c", 0.25, 0.25, 0.2635], ["Sn", "2a", 0.75, 0.25, 0], ["Te", "2c", 0.25, 0.25, 0.6198]], "relaxed_in": "r²SCAN", "starting_structure": "a calculated one from the Materials Project"}, "ground_state": {"method": "r²SCAN", "program": "our DFT code", "energy_above_hull_meV_per_atom": 0, "magnetic_order": "none"}, "run_times": {"this_property": ["VASP, r²SCAN ground state with its core levels, 2 runs: 45 s (2 atoms, 5,733 k-points) and 57 s (6 atoms, 576 k-points) on 16 vCPUs.", "VASP, r²SCAN ΔSCF core-level binding energy from a ground state and a core-hole run, 2 runs: 9.2 min (36 atoms, 48 k-points) and 13 min (48 atoms, 3×3×3 k-mesh) on 16 vCPUs (AMD EPYC).", "Together these used 6.4 vCPU-hours.", "Its runs, timed or not, include those on its reference."]}}